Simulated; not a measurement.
{"material": "amorphous Si₆₀Sr₂₄Ca₁₆ oxide", "nominal_atomic_percent": {"Ca": 6.15, "O": 61.54, "Si": 23.08, "Sr": 9.23}, "how_its_cells_were_made": "The learned potential PET-MAD-S 1.6 cooled 6 melts of about 100 atoms (starting temperature 3600 to 4100 K) at 78 to 90 K/ps, with its pressure corrected to DFT's, to 45% of their starting temperature, and then to 300 K in a few ps. VASP, in r²SCAN+rVV10 without spin, then relaxed each glass's atoms and volume at 0 K. Springs kept the hot anions from pairing. So fast a quench leaves more disorder than a real glass has, and the composition may really crystallise or unmix.", "cell": "Number 5 of 6. One cell's values scatter about the glass's.", "atoms_in_the_cell": {"Ca": 7, "O": 62, "Si": 23, "Sr": 9}, "structure": {"method": "A learned potential's quench, last relaxed in r²SCAN+rVV10 by our DFT code.", "cubic_cell_side_angstrom": 11.348, "positions_angstrom": {"Ca": [[2.43, 4.67, 1.94], [7.89, 3.3, 10.52], [10.76, 1.34, 10.23], [7.19, 8.6, 1.77], [3.49, 8.5, 0.55], [10.08, 1.69, 6.08], [9.54, 10.19, 8.36]], "O": [[1.28, 2.44, 6.01], [0.18, 0.55, 2.05], [3.75, 2.79, 5.09], [5.92, 1.49, 5.77], [0.37, 3.24, 1.89], [4.87, 1.06, 3.37], [10.96, 10.46, 0.03], [9.42, 4.75, 1.81], [1.98, 10.01, 1.45], [8.6, 8.82, 6.92], [1.67, 10.18, 5.89], [3.97, 8.24, 5.02], [11.31, 1.49, 8.07], [5.64, 7.3, 0.65], [8.74, 0.77, 9.31], [7.2, 9.94, 11.34], [4.43, 4.91, 1.28], [7.62, 6.29, 2.86], [2.02, 3.19, 8.41], [7.35, 3.62, 3.03], [8.19, 0.42, 5.19], [4.56, 4.82, 7.69], [7.04, 5.0, 0.67], [10.48, 10.78, 6.11], [10.12, 3.24, 11.16], [6.95, 10.76, 2.77], [10.46, 2.06, 3.9], [2.31, 8.49, 9.84], [11.31, 8.41, 5.28], [4.66, 9.4, 10.01], [1.54, 0.77, 11.11], [6.52, 8.12, 4.09], [6.1, 0.49, 9.92], [1.64, 5.53, 6.92], [2.61, 5.48, 9.41], [7.54, 1.34, 0.57], [0.04, 6.9, 3.01], [4.64, 9.74, 3.07], [9.93, 3.99, 6.65], [0.04, 4.88, 8.85], [9.88, 6.48, 7.47], [9.41, 8.66, 10.27], [8.45, 6.78, 5.29], [4.27, 7.31, 8.43], [1.82, 1.97, 3.53], [11.31, 7.94, 0.48], [7.2, 6.71, 7.71], [2.49, 0.74, 7.74], [5.17, 0.04, 0.94], [5.97, 10.18, 5.43], [8.71, 4.61, 8.96], [2.2, 6.98, 1.63], [7.03, 11.26, 7.56], [9.35, 9.11, 1.77], [0.34, 5.41, 0.7], [1.97, 4.52, 4.27], [3.57, 9.79, 7.71], [6.04, 5.6, 5.02], [0.19, 9.24, 7.92], [3.7, 0.16, 5.53], [6.88, 2.5, 8.54], [5.26, 5.54, 10.15]], "Si": [[6.83, 0.12, 5.96], [1.39, 1.96, 7.58], [9.93, 4.86, 8.01], [0.58, 6.86, 1.52], [7.81, 4.82, 2.15], [7.08, 6.58, 4.38], [7.22, 0.98, 8.8], [4.19, 5.73, 8.93], [5.22, 9.06, 4.51], [10.67, 4.15, 0.98], [8.47, 7.24, 6.94], [2.16, 3.0, 4.75], [6.67, 0.08, 0.09], [0.32, 1.92, 2.88], [5.42, 11.11, 2.54], [0.96, 11.07, 0.83], [4.55, 1.39, 4.92], [5.51, 5.69, 0.44], [3.62, 8.73, 8.98], [2.87, 10.84, 6.73], [1.6, 4.77, 8.31], [10.09, 9.07, 0.35], [0.19, 9.59, 6.37]], "Sr": [[3.66, 0.37, 10.08], [0.22, 7.42, 9.39], [1.85, 8.83, 3.66], [6.78, 8.13, 9.7], [3.75, 5.88, 5.69], [8.26, 1.5, 2.88], [9.12, 9.47, 4.49], [11.12, 5.84, 5.16], [6.84, 4.33, 7.07]]}}, "density": {"method": "The volume that VASP's r²SCAN+rVV10 gave after the learned potential's quench.", "known_error": "It was 4% from the measured density (root mean square) in 45 oxide glasses and dense films.", "g_per_cm3": 3.08}, "thermal_conductivity": {"method": "Calculated by the harmonic theory of Allen and Feldman, in r²SCAN+rVV10 without spin, by our plane-wave PAW DFT code. That relaxed the cell's atoms again at its volume, to 0.003 eV/Å, and found its force constants by perturbation theory, at 500 eV and Γ. They were interpolated to 4×4×4 wavevectors, with the long-ranged forces of the Born charges. A mode's diffusivity sums its couplings to the others by the heat flux, and we gave that sum's delta function a Gaussian's standard deviation of 1.2 meV, which is four spacings of the lower half of the modes. The modes have Bose–Einstein statistics, and the structure is frozen at every temperature. Anharmonicity, the long free paths of sound waves, any electrons' heat and a film's interfaces are left out.", "known_error": "It usually reads low, and it failed its check on films. For about 55 bulk oxide glasses at room temperature, it gave a median 0.8 of the measured value, and 0.65 to 1.1 for eight in ten. About a quarter of those were measured as diffusivities, which we multiplied by our own heat capacities. For 19 oxide and nitride films the median was 0.8 too, but that range was 0.5 to 1.6, and it predicted the changes between one laboratory's films no better than assuming none. In–Zn and In–Ga–Zn oxides read 0.45 to 0.75, and no oxide of Hf or Zr could be checked. Other temperatures are nearly unchecked, and the cold values can be much lower still, as Si₃N₄'s was at 100 K.", "cautions": ["Some of these results are doubtful; see the notes after them."], "at_300_k_w_per_m_k": 0.725, "along_x_y_and_z_at_300_k_w_per_m_k": [0.677, 0.744, 0.754], "by_temperature_w_per_m_k": {"100 K": 0.407, "150 K": 0.536, "200 K": 0.622, "250 K": 0.681, "300 K": 0.725, "400 K": 0.784, "500 K": 0.821, "600 K": 0.845}, "notes_on_the_results": {"cautions": ["In this cell, some interpolated modes away from Γ are imaginary, and are left out."]}}, "dielectric_response": {"method": "Perturbation theory in r²SCAN+rVV10 by our DFT code, on a shifted 2×2×2 mesh, with the ions' part from the harmonic modes at Γ. One soft mode can dominate that part in a cell.", "known_error": "These weren't themselves checked against measurements. In 356 oxide cells both constants were a median 2% above those of a method in VASP, whose static constant erred by about 25% against measured oxides. That one was 1.6 to 1.8 times too high for five of nine films with much La or Zr, and only 0.4 to 0.6 of the four highest measured constants, those of Nb₂O₅, SrTa₂O₆, LaLuO₃ and a bismuth borate.", "electronic_dielectric_constant": 2.58, "static_dielectric_constant": 7.54, "mean_born_charges_e": {"Ca": 2.33, "O": -1.75, "Si": 3.07, "Sr": 2.43}}, "run_times": ["r²SCAN+rVV10 relaxation, perturbation theory with a field and Allen–Feldman sums in our DFT code (101 atoms): 463 s on 16 vCPUs (AMD EPYC)."]}